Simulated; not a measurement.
{"material": "amorphous SiO₂/largely crystalline HfO₂ with an oxide layer of 75% V and 25% Tc", "family": "dipole layers between amorphous silica and largely crystalline hafnia", "design": {"dopant": "Tc", "codopant": "V", "share": 75}, "added_cations_1e14_per_cm2": {"Tc": 1.81, "V": 5.44}, "method": "Learned potentials made this structure. NEP89 quenched the two films, and PET-MAD relaxed them, and then, with every mass set to 25 u, melted the middle of the stack at 5000 K, held it at 3200 K for 4.5 ps, cooled it to 1400 K in 9 ps and then to 100 K, and relaxed it. r²SCAN at 500 eV (PAW, Γ point, dipole correction) then relaxed it for up to 12 steps, towards 0.12 eV/Å. Atoms tagged 0 stayed where the potentials put them, and those tagged 2 moved as one body. The undoped stacks' and crystalline oxides' values were calculated beforehand in the DFT code, with the same PAW files. A threshold shift is the vacuum step of a blank, which is the same stack with a layer of HfO₂, less this stack's. In trials with Tc alone, no chain of bonds joined the silica to the hafnia in 8 of 11 cells. The shift of such a cell is that of two separate faces with the oxide between them, and not of a bonded gate stack.", "check_against_measurements": "This method missed its check: for six elements, differences between mean shifts were 0.32 V off, where 0.25 was allowed and predicting no change gives 0.44. That supports a large change's direction, and not its size. The other quantities are unchecked. No measured shift was compared for Tc. No measured shift was compared for V.", "limits": "There is no silicon channel, gate metal or fixed charge, and the layer was put at the interface by hand. The potentials have no explicit long-range electrostatics. PET-MAD's energies favour large dipoles more than r²SCAN's do, so it probably exaggerates differences between layers. The slab's free faces can set its gap. The melt's height is fixed by an assumed volume for each oxide, which the added thickness mostly repeats.", "note": "This is one small glass. Its step scatters from glass to glass by 0.6 to 1.2 V, depending on the layer, so only the mean of many is a prediction. A state's shares are as the DFT code divides it among the atoms, and another division would give other shares.", "zero_of_the_shifts": "The blank only adds HfO₂ to HfO₂, which should shift nothing, yet its vacuum step lies 0.26 ± 0.05 V from that of the stack with no layer, for an unknown cause. So the zero of these shifts is unsure by about that much, and those from the blank were mostly more negative than the measured ones. This layer's mean shift is negative from the blank and positive from the stack with no layer, so the calculation doesn't show which way it moves a threshold.", "r2SCAN": {"vacuum_step_hafnia_less_silica_eV": -0.888, "slab_gap_eV": 0.976, "highest_filled_state_shares": {"O": 0.96, "Si": 0.0, "Hf": 0.04, "V": 0.0, "Tc": 0.0}, "lowest_empty_state_shares": {"O": 0.48, "Si": 0.01, "Hf": 0.0, "V": 0.04, "Tc": 0.48}, "threshold_shift_V": -0.814, "largest_force_left_eV_per_angstrom": 0.755, "dopants": {"Tc": {"effective_coordination_number": 3.83, "oxygen_bond_angstrom": 1.715, "share_of_its_oxygens_on_Si": 0.12, "share_of_its_oxygens_on_Hf": 0.25}, "V": {"effective_coordination_number": 3.83, "oxygen_bond_angstrom": 1.712, "share_of_its_oxygens_on_Si": 0.18, "share_of_its_oxygens_on_Hf": 0.64}}, "Si_O_Si_bridges": 44, "oxygens_on_one_Si": 8, "O_O_bonds": 0}, "structure_from_the_learned_potentials": {"cell_angstrom": [10.5, 10.5, 30.0], "elements": "O O O O O Si Si Si Si O Si Si O O O O O O O O Si Si O O Si Si O O O O Si O O Si Si O O Si O O Si Si Si Si O Si O O O O O O Si Si O O O Si O O O O O Si O O O O O Si O O Hf O Hf Hf Hf Hf O O O O O O O O O O O Hf O O O O O O O O O O O O O O Hf Hf Hf O O O O O Hf Hf Hf O O O O O Hf Hf Hf Hf Hf Hf O Hf O Hf Hf O O O O O Hf Hf O O Hf O O O O V O V O V O O O O V O O O O V O O O O V O Tc O O O O O O Tc", "tags": "011010011110010011100101011000111100001111111011100001110000000000111001221111211121211221222121121212211212212121211212122122221122111121222112111111111111111111111111111111", "positions_angstrom": [[1.5, 6.109, 8.37], [2.51, 1.355, 12.282], [9.28, 10.091, 12.055], [9.453, 1.032, 5.043], [7.631, 8.409, 13.348], [4.208, 8.184, 6.048], [9.647, 2.476, 5.838], [9.564, 6.611, 11.47], [9.15, 8.966, 13.209], [3.675, 9.091, 10.676], [7.072, 3.87, 9.185], [3.072, 6.487, 8.237], [7.533, 4.379, 7.739], [10.492, 5.311, 11.838], [8.498, 3.562, 5.425], [2.8, 2.696, 7.362], [2.119, 1.43, 9.601], [0.145, 1.726, 11.292], [5.956, 8.072, 11.392], [9.347, 2.106, 7.401], [7.524, 4.675, 6.153], [7.821, 3.346, 11.838], [7.769, 8.031, 7.482], [1.862, 3.653, 11.018], [6.704, 9.218, 7.512], [0.367, 7.216, 8.719], [7.978, 6.384, 11.7], [3.265, 4.152, 5.278], [8.193, 6.123, 5.768], [9.105, 8.671, 5.242], [1.708, 2.028, 11.044], [4.468, 2.554, 10.493], [9.158, 0.478, 9.547], [5.368, 1.438, 9.698], [9.963, 10.041, 5.554], [0.976, 9.902, 5.035], [5.645, 8.907, 6.327], [2.952, 1.328, 8.227], [5.747, 0.216, 10.682], [10.423, 2.154, 14.596], [6.851, 7.283, 12.49], [2.657, 7.849, 10.448], [9.296, 0.869, 11.113], [5.051, 3.976, 11.054], [9.778, 6.875, 9.867], [2.338, 2.895, 5.806], [8.063, 1.772, 11.626], [3.623, 6.752, 9.707], [5.777, 4.68, 9.77], [3.351, 7.867, 7.401], [0.69, 3.065, 5.673], [9.98, 10.101, 7.177], [4.397, 5.188, 5.916], [5.316, 9.159, 10.401], [5.86, 8.923, 8.891], [6.244, 3.609, 12.119], [5.934, 4.643, 5.713], [2.359, 10.478, 5.65], [3.961, 5.355, 7.484], [3.424, 9.337, 5.228], [2.252, 0.192, 7.282], [2.692, 1.472, 5.056], [4.458, 0.77, 8.49], [8.807, 7.499, 6.375], [10.143, 7.243, 7.238], [4.354, 6.725, 5.301], [1.372, 8.313, 9.501], [8.21, 3.981, 10.365], [6.622, 2.29, 9.098], [9.003, 0.622, 7.958], [7.481, 0.161, 7.528], [6.016, 6.285, 13.424], [3.978, 5.019, 24.536], [5.128, 3.268, 24.961], [7.986, 8.644, 20.83], [4.283, 5.451, 13.858], [2.238, 4.95, 20.793], [0.58, 8.463, 20.389], [10.378, 3.278, 24.965], [1.328, 3.254, 21.315], [6.762, 8.538, 19.282], [0.744, 7.698, 15.481], [2.686, 3.276, 24.912], [6.828, 5.336, 16.83], [5.448, 5.02, 23.147], [4.273, 5.188, 20.736], [6.601, 6.991, 21.348], [5.447, 8.521, 23.145], [10.374, 10.277, 24.96], [10.04, 9.049, 16.552], [7.932, 10.276, 24.91], [7.974, 8.525, 22.953], [5.449, 1.523, 23.142], [1.283, 10.378, 21.317], [2.683, 10.273, 24.907], [8.916, 1.619, 19.222], [2.945, 8.724, 16.538], [2.727, 1.528, 22.952], [8.705, 7.339, 16.597], [2.725, 8.527, 22.948], [7.854, 1.502, 14.316], [5.125, 10.272, 24.957], [5.122, 6.77, 24.96], [1.12, 1.487, 19.3], [5.779, 1.136, 20.38], [1.313, 10.278, 23.434], [3.244, 4.419, 17.09], [7.976, 5.024, 22.955], [10.374, 6.774, 24.961], [4.71, 3.84, 18.427], [7.931, 6.778, 24.911], [2.439, 8.794, 19.629], [6.566, 3.272, 23.435], [10.374, 1.738, 20.721], [1.316, 3.278, 23.437], [0.695, 0.225, 16.71], [1.9, 2.964, 16.978], [7.978, 1.527, 22.954], [6.434, 1.256, 18.485], [7.935, 3.275, 24.912], [5.125, 8.001, 20.131], [3.975, 8.521, 24.533], [9.226, 8.525, 24.538], [8.403, 5.24, 20.809], [6.562, 6.772, 23.436], [9.229, 5.024, 24.539], [2.681, 6.777, 24.903], [3.981, 1.522, 24.536], [4.59, 9.955, 20.302], [2.435, 7.354, 18.05], [6.564, 10.273, 23.435], [0.197, 8.527, 23.148], [1.401, 6.698, 21.258], [9.334, 7.044, 20.675], [3.982, 1.946, 20.316], [2.195, 5.353, 18.849], [9.229, 1.527, 24.539], [2.75, 0.412, 19.942], [0.199, 1.53, 23.149], [2.726, 5.022, 22.95], [1.311, 6.776, 23.432], [9.084, 5.26, 18.433], [8.389, 2.494, 16.606], [0.197, 5.026, 23.146], [2.577, 6.142, 16.439], [3.046, 0.403, 13.685], [8.589, 3.782, 13.234], [8.05, 1.247, 17.87], [9.348, 3.583, 20.813], [2.346, 8.082, 15.104], [2.064, 4.883, 13.53], [2.1, 6.899, 11.661], [6.769, 5.13, 19.587], [3.491, 7.193, 14.17], [5.405, 4.205, 19.934], [4.568, 0.024, 13.549], [2.853, 1.23, 15.246], [4.002, 4.845, 11.893], [9.552, 9.801, 20.451], [1.739, 5.149, 11.961], [2.11, 9.449, 13.963], [4.308, 7.107, 18.65], [6.872, 10.285, 21.389], [4.325, 4.301, 15.425], [2.073, 1.243, 16.811], [9.197, 4.666, 15.613], [8.464, 5.643, 16.878], [8.488, 10.215, 17.308], [6.273, 3.093, 21.073], [3.176, 0.624, 17.894], [9.57, 9.484, 14.661], [10.026, 7.757, 12.522], [0.405, 8.107, 18.331], [8.878, 2.734, 14.788]]}, "structure_after_r2SCAN": {"cell_angstrom": [10.5, 10.5, 30.0], "elements": "O O O O O Si Si Si Si O Si Si O O O O O O O O Si Si O O Si Si O O O O Si O O Si Si O O Si O O Si Si Si Si O Si O O O O O O Si Si O O O Si O O O O O Si O O O O O Si O O Hf O Hf Hf Hf Hf O O O O O O O O O O O Hf O O O O O O O O O O O O O O Hf Hf Hf O O O O O Hf Hf Hf O O O O O Hf Hf Hf Hf Hf Hf O Hf O Hf Hf O O O O O Hf Hf O O Hf O O O O V O V O V O O O O V O O O O V O O O O V O Tc O O O O O O Tc", "tags": "011010011110010011100101011000111100001111111011100001110000000000111001221111211121211221222121121212211212212121211212122122221122111121222112111111111111111111111111111111", "positions_angstrom": [[1.5, 6.109, 8.37], [2.48, 1.773, 12.222], [9.598, 10.261, 12.047], [9.453, 1.032, 5.043], [7.815, 8.613, 13.244], [4.208, 8.184, 6.048], [9.647, 2.476, 5.838], [9.593, 6.642, 11.435], [9.37, 9.067, 13.112], [3.691, 9.16, 10.625], [7.054, 3.908, 9.18], [3.072, 6.487, 8.237], [7.533, 4.379, 7.739], [10.514, 5.363, 11.878], [8.498, 3.562, 5.425], [2.8, 2.696, 7.362], [2.111, 1.5, 9.585], [0.113, 2.024, 11.151], [6.002, 8.195, 11.419], [9.347, 2.106, 7.401], [7.524, 4.675, 6.153], [7.806, 3.352, 11.784], [7.769, 8.031, 7.482], [1.907, 3.909, 10.832], [6.704, 9.218, 7.512], [0.378, 7.227, 8.697], [8.011, 6.471, 11.72], [3.265, 4.152, 5.278], [8.193, 6.123, 5.768], [9.105, 8.671, 5.242], [1.691, 2.299, 10.92], [4.47, 2.639, 10.483], [9.18, 0.48, 9.542], [5.35, 1.501, 9.69], [9.963, 10.041, 5.554], [0.976, 9.902, 5.035], [5.645, 8.907, 6.327], [2.952, 1.328, 8.227], [5.765, 0.285, 10.658], [10.934, 2.766, 14.493], [6.945, 7.455, 12.507], [2.662, 7.939, 10.384], [9.382, 0.985, 11.062], [5.055, 4.064, 11.074], [9.792, 6.863, 9.833], [2.338, 2.895, 5.806], [8.079, 1.782, 11.603], [3.618, 6.799, 9.7], [5.786, 4.742, 9.772], [3.351, 7.867, 7.401], [0.69, 3.065, 5.673], [9.98, 10.101, 7.177], [4.397, 5.188, 5.916], [5.338, 9.23, 10.394], [5.875, 8.94, 8.896], [6.26, 3.641, 12.105], [5.934, 4.643, 5.713], [2.359, 10.478, 5.65], [3.961, 5.355, 7.484], [3.424, 9.337, 5.228], [2.252, 0.192, 7.282], [2.692, 1.472, 5.056], [4.458, 0.77, 8.49], [8.807, 7.499, 6.375], [10.143, 7.243, 7.238], [4.354, 6.725, 5.301], [1.372, 8.362, 9.431], [8.215, 4.013, 10.342], [6.608, 2.333, 9.083], [9.003, 0.622, 7.958], [7.481, 0.161, 7.528], [6.117, 6.521, 13.514], [4.641, 5.261, 24.103], [5.791, 3.51, 24.527], [8.629, 8.84, 20.387], [4.356, 5.708, 13.902], [2.813, 5.237, 20.322], [1.244, 8.754, 19.995], [11.041, 3.52, 24.531], [1.976, 3.496, 20.854], [7.294, 8.802, 18.911], [1.468, 7.89, 15.522], [3.349, 3.518, 24.478], [7.239, 5.57, 16.548], [6.112, 5.261, 22.714], [4.821, 5.329, 20.297], [7.223, 7.201, 20.921], [6.11, 8.763, 22.711], [11.038, 10.519, 24.526], [10.535, 9.201, 16.414], [8.596, 10.517, 24.477], [8.638, 8.767, 22.52], [6.112, 1.764, 22.708], [1.891, 10.677, 20.895], [3.346, 10.514, 24.474], [9.539, 1.898, 18.795], [3.766, 9.01, 16.068], [3.39, 1.77, 22.519], [9.127, 7.565, 16.383], [3.388, 8.768, 22.514], [8.774, 1.354, 14.062], [5.788, 10.513, 24.524], [5.786, 7.011, 24.526], [1.694, 1.75, 18.823], [6.349, 1.457, 20.3], [1.976, 10.52, 23.001], [3.777, 4.543, 16.774], [8.639, 5.266, 22.522], [11.037, 7.016, 24.527], [5.312, 4.03, 17.955], [8.594, 7.02, 24.477], [2.924, 9.287, 19.004], [7.23, 3.514, 23.002], [10.989, 2.064, 20.309], [1.98, 3.52, 23.003], [1.159, 0.369, 16.542], [2.192, 3.31, 16.779], [8.641, 1.769, 22.52], [6.974, 1.45, 18.369], [8.598, 3.517, 24.478], [5.729, 8.36, 19.899], [4.639, 8.762, 24.1], [9.889, 8.766, 24.105], [8.943, 5.461, 20.369], [7.226, 7.013, 23.002], [9.892, 5.266, 24.106], [3.345, 7.018, 24.47], [4.644, 1.763, 24.102], [5.083, 10.293, 20.188], [3.048, 7.669, 17.533], [7.227, 10.515, 23.001], [0.86, 8.768, 22.715], [2.079, 7.003, 20.827], [9.927, 7.223, 20.291], [4.657, 2.388, 19.885], [2.748, 5.668, 18.364], [9.893, 1.769, 24.106], [3.376, 0.758, 19.576], [0.862, 1.772, 22.715], [3.39, 5.263, 22.517], [1.975, 7.017, 22.998], [9.546, 5.43, 18.129], [8.615, 2.727, 16.269], [0.86, 5.267, 22.713], [3.655, 6.344, 15.953], [3.205, 0.889, 13.554], [8.609, 3.82, 13.163], [8.495, 1.436, 17.618], [9.968, 3.83, 20.417], [2.82, 8.597, 14.71], [2.143, 5.069, 13.51], [2.065, 7.024, 11.604], [7.242, 5.291, 19.208], [3.593, 7.589, 13.606], [5.917, 4.31, 19.522], [4.697, 0.44, 13.306], [3.063, 1.627, 15.115], [4.072, 5.005, 11.909], [10.165, 10.003, 19.958], [1.78, 5.308, 11.943], [2.212, 9.948, 13.772], [4.744, 7.493, 18.517], [7.499, 10.455, 20.972], [4.607, 4.165, 15.045], [2.39, 1.59, 16.764], [9.638, 4.956, 15.335], [8.879, 5.866, 16.595], [8.935, 10.42, 17.063], [6.967, 3.369, 20.774], [3.768, 1.041, 17.559], [9.96, 9.443, 14.545], [10.133, 7.835, 12.376], [0.97, 8.201, 18.029], [9.277, 2.839, 14.586]]}, "run_times": ["melt and quench of 2 cells with the learned potential PET-MAD, 64 runs (174 atoms): 2,580 to 5,944 s each on 4 vCPUs (AMD EPYC, Intel Xeon).", "r²SCAN relaxation, 127 runs (174 atoms): 127 to 1,290 s each on 16 vCPUs (AMD EPYC, Intel Xeon).", "HSE06 single point, 4 runs (174 atoms): 1,443 to 2,003 s each on 16 vCPUs (Intel Xeon)."]}